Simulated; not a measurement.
{"formula": "ZnTi(BO3)2", "space_group": "P2_1/c", "property": "point defect", "of": {"defect": "Al on Ti's site"}, "method": {"name": "r²SCAN supercell at one k-point, searched from several starting structures in PBEsol, relaxed in VASP, given its energies by single points in our DFT code, corrected for its size, and set against HSE06's band edges", "program": "VASP 6.6.1 for the supercells' structures, with our DFT code for their energies, our DFT code for the band edges and the permittivity, and pydefect 0.10.1 for the correction", "known_error": "Twenty-four acceptors' levels were 0.26 eV from measured ones on average, and mostly too deep, and localised holes were up to 0.8 eV too deep; formation energies were 0.5 eV off for Schottky and Frenkel pairs, nearly all in halides, and a like calculation of neutral oxygen vacancies was 0.8 eV off. All those tests but the oxygen vacancies' had VASP's energies for the supercells, and not our DFT code's. The cells weren't relaxed again in our DFT code, which would usually change the energies only slightly. A capture's relaxation and emission peak are more sensitive to that."}, "notes": ["Charges from +1 to −1 were calculated, in a supercell of 120 atoms whose images lie 10.5 Å apart. There, at one mean-value k-point, away from Γ, VASP relaxed nine defect structures with PBEsol, and then, with r²SCAN, the best at each charge that the defect held. A relaxation stops, often at its first step in the second functional, once it is predicted to gain under 4 meV more in the first or 8 meV in the second, and that gain is counted. One that runs out of steps may have up to 50 meV left. The size correction (after Kumagai and Oba) uses a static permittivity of 17 to 26 by axis.", "Only the nearest neighbours are listed, so longer bonds may be left out. In such a compound of Ti, HSE06's gap may be too wide as well as too narrow, and the levels' depths err with it. The edges' error also passes into the formation energies of charged states, and of those with a shallow or localised carrier.", "The remaining notes are on the crystal's structure and ground state.", "In a wide-gap oxide of Ti, V, Nb, Ta, Mo or W, the gap in r²SCAN is typically 0 to 15% below the measured edge of absorption, by our tests."], "caution": "Some of these results are doubtful; see the notes after them.", "structure": {"cell": {"a": 4.433, "b": 5.65, "c": 8.614, "beta": 119.54}, "sites": [["Zn", "2a", 0, 0, 0], ["Ti", "2d", 0.5, 0, 0.5], ["B", "4e", 0.2483, 0.1294, 0.7472], ["O", "4e", 0.0642, 0.6735, 0.904], ["O", "4e", 0.2742, 0.1959, 0.9081], ["O", "4e", 0.4766, 0.5385, 0.7628]], "relaxed_in": "r²SCAN", "starting_structure": "a calculated one from the Open Quantum Materials Database"}, "values": {"host_band_gap_eV": 4.38, "stable_charges": [0, -1], "further_charges_may_be_stable": true, "transition_levels": [{"charges": "0/-1", "above_valence_band_eV": 1.29, "below_conduction_band_eV": 3.09, "kind": "hole localised at the defect"}], "formation_energy_with_fermi_level_at_valence_band_top_eV": {"0": 1.38, "-1": 2.67}, "formation_energy_with_fermi_level_in_mid_gap_eV": 0.48, "growth_for_these_energies": {"favours_the_defect": "most", "chemical_potentials_from_elements_at_0_K_eV": {"Al": -6.73, "Ti": -7.78}, "in_equilibrium_with": ["the phases into which the crystal would decompose, in its place", "O₂ gas at 1000 K and 1 bar", "solid TiO₂ from the Materials Project", "solid Zn₄B₆O₁₃ from the Materials Project", "solid ZnB₄O₇ from the Materials Project", "solid Al₄B₆O₁₅ from the Materials Project"]}, "unpaired_electrons": {"0": 1, "-1": 0}, "capture_of_a_carrier": {"charge_before": 0, "captures": "electron", "zero_phonon_line_eV": 3.09, "relaxation_energy_eV": 1.14, "mean_phonon_energy_meV": 90, "huang_rhys_factor": 12.6, "classical_barrier_to_nonradiative_capture_eV": 0.83, "emission_peak_if_radiative_eV": 1.95, "emission_width_at_300_K_eV": 0.78}}, "ground_state": {"method": "r²SCAN", "program": "our DFT code", "energy_above_hull_meV_per_atom": 72, "magnetic_order": "none"}, "notes_on_the_results": {"notes": ["Aligned by the mean electrostatic potential, HSE06's valence-band top lies 0.83 eV below r²SCAN's, and its conduction-band bottom 0.56 eV above r²SCAN's, whose gap is 2.99 eV with the supercell's settings. Unless it is said below, a deep level stays put while those edges move, so its depth changes by that edge's shift.", "The formation energies and levels are from single points in our DFT code with r²SCAN, at the same k-point, on the structures that VASP relaxed: the perfect cell's and the defect's at charges of +1, 0 and −1, and also as the trapped hole distorts it. The elements' energies are our DFT code's too, as the chemical potentials are. The structures, the spins, the orbitals that decide which states count and the relaxation that follows a capture are VASP's. So are r²SCAN's own gap and band edges above, and the energy by which the perfect crystal traps a carrier, which therefore compares only roughly with the energies here.", "At the level (0/−1) the hole is localised on a single O (one with 1 Al, 1 B and 1 Zn neighbours). Its energy is taken from the orbital that it empties, in the distorted cell with that orbital filled, since r²SCAN would spread it out, and moves with the valence-band top from r²SCAN to HSE06. It isn't known whether the defect can turn positive, since no starting structure put a second hole into the first one's distortion.", "At a charge of −1, it has 6 O at 1.90 to 1.96 Å, where Ti had 6 O at 1.95 to 2.01 Å. At a charge of 0 the defect has the localised hole. 69% of its orbital is on one O, with 14% on another O nearby. The first O's bond to B, of 1.36 Å, lengthens by 0.05 Å, its bond to Al, of 1.90 Å, lengthens by 0.15 Å, and its bond to Zn, of 2.06 Å, lengthens by 0.18 Å.", "These energies put the crystal 72 meV per atom above its competing phases of other formulas, so it is taken as level with them, which narrows the chemical potentials' range or fixes them.", "At a charge of 0 the defect can capture an electron from the conduction-band bottom, which frees 3.09 eV. The atoms then move, by 2.2 amu^½ Å in mass-weighted distance, and give 1.14 eV to phonons, so the emission peaks at 1.95 eV. Of that relaxation, 0.33 eV is the correction for the cell's size, mostly for the ions' polarisation beyond it. The motion and its forces are only those within the cell. By the forces that set off that motion, the phonons' mean energy is 90 meV, and so the Huang–Rhys factor is 13. That makes the band 0.76 eV wide at half its height in the cold, and 0.78 eV at 300 K. The two states' parabolas cross 0.83 eV up, which is the classical barrier to capture without light. Any error in HSE06's gap passes into these energies. Stiff modes rule the phonons' mean energy, so the Huang–Rhys factor is a lower bound. The electron is taken from its band's edge, though by this method it first traps itself in this crystal, by 0.74 eV, which would lower the zero-phonon line by as much. In our tests in GaN, this method's emission peaks were 0.15 to 0.9 eV too low.", "At a charge of +1, r²SCAN's own state would be stable. It is left out, since this method can't put a further hole's energy on the same footing as the trapped first one's, so the defect may well turn positive.", "These further numbers aren't settled. A state at a charge of +1 isn't counted, since this method can't put a further, loosely held hole on the same footing as the trapped first one. If it is counted, then by r²SCAN's own states, at +1, 0 and −1, without the trapped one, (+1/0) lies 0.80 eV above the valence-band top.", "By this method a hole also traps itself in the perfect crystal, by 0.75 eV, so no more than the rest of its depth binds it to the defect.", "O₂ is taken as no richer than at 1000 K and 1 bar, and all else is at 0 K. With the Fermi level less than 1.71 eV below the conduction-band bottom its energy is below zero, so it would form until it had pushed the Fermi level back. No growth is in equilibrium with so unstable a crystal. Its own atoms' chemical potentials are on average 0.07 eV higher than those that are used, and one element's may be many times that, which would shift the formation energies, but not the levels."]}, "run_times": {"this_property": ["Our DFT code, r²SCAN single point (20 atoms, 48 k-points): 5 s on 4 vCPUs (AMD EPYC).", "Our DFT code, HSE06 single point with band energies (20 atoms, 36 k-points, bands at 5 k-points): 2.6 min on 16 vCPUs (Intel Xeon).", "Our DFT code, r²SCAN single point with band energies (20 atoms, 96 k-points, bands at 4 k-points): 15 s on 4 vCPUs (Intel Xeon).", "Our DFT code, r²SCAN DFPT Γ-point phonons, permittivity and Born charges with their ground state (20 atoms, 48 k-points, further k-points of its own for the field's response): 46 s on 16 vCPUs (Intel Xeon).", "pydefect, finite-size charge corrections, 16 runs: 2 to 3 s each on 4 vCPUs, summing to 37 s.", "Our DFT code, r²SCAN single point, 5 runs (120 atoms, 1 k-point): from 34 s (charged cell) to 97 s on 4 vCPUs (Intel Xeon), summing to 5.4 min.", "Our DFT code, r²SCAN single point with band energies (20 atoms, 96 k-points, bands at 16 k-points): 15 s on 4 vCPUs (Intel Xeon).", "Its runs, timed or not, include those on the perfect crystal, and any on an element, but not those behind its hull of competing phases."]}}